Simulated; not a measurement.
{"formula": "MgNiGeO4", "space_group": "Imma", "property": "relaxed structure and formation energy", "method": {"name": "r²SCAN+U (U = 2.4 eV on Ni)", "program": "dft", "known_error": "On oxides and halides with a U in our tests, it missed measured formation enthalpies by 0.03 eV per atom and volumes by 1% on average. Its competing phases and elements may have used any of our builds. Put on one zero, their energies agreed within 0.13 meV per atom in nine of ten, but about one magnetic run in fifty ended in another state."}, "notes": ["A learned potential took the relaxation's first steps, and DFT finished it. No distortion of lower symmetry was looked for, except any that an order of spins or orbitals brings, so the crystal may be unstable against one.", "The hull is built from a list of measured and predicted phases of these elements, in the same method. Most of those were relaxed by a learned potential and then loosely by DFT, which in a few left the potential's cell as it was.", "The energies of the metals with a U, and of O₂, F₂ and Cl₂, each have a shift that is fitted to measured formation enthalpies.", "A label such as O1 counts that element's sites, in the structure's order.", "The formation energy is relative to hcp Mg, Ni's fitted energy, diamond Ge and O₂'s fitted energy.", "Our list of phases has no other structure of this formula, so none was compared.", "Its gap is called direct or indirect in the zone of the magnetic cell, which is twice as large as the crystal's primitive cell and folds its bands.", "In our tests on oxides of divalent Mn or Ni, the gap in r²SCAN with a U was mostly too narrow, by up to 1.8 eV.", "r²SCAN+U can choose the wrong magnetic order, or give one to a crystal that really has none."], "values": {"formation_energy_eV_per_atom": -2.129, "energy_above_hull_meV_per_atom": 0, "band_gap_eV": 3.09, "gap_is_direct": true, "least_direct_gap_eV": 3.09, "density_g_per_cm3": 5.21, "volume_Å3_per_atom": 10.0, "magnetic_order": "antiferromagnetic", "kind_of_order_is_decided_in_this_method": true, "net_moment_μB_per_formula_unit": 0.0, "dimensions_of_bonding": 3, "is_polar": false, "nearest_neighbours_Å": {"Ge–O": 1.77, "Mg–O": 2.06, "Ni–O": 2.06}, "neighbours": {"Mg": "6 O (4 at 2.06 and 2 at 2.07 Å) [MgO₆ octahedron]", "Ni": "6 O (2 at 2.06 and 4 at 2.07 Å) [NiO₆ octahedron]", "Ge": "4 O (2 at 1.77 and 2 at 1.78 Å) [GeO₄ tetrahedron]", "O1": "1 Ge at 1.78 Å, 1 Mg at 2.07 Å and 2 Ni at 2.07 Å", "O2": "1 Ge at 1.77 Å, 2 Mg at 2.06 Å and 1 Ni at 2.06 Å"}, "shortest_distances_of_other_pairs_Å": {"Ni–Ni": 2.9, "Mg–Ni": 2.91, "Mg–Mg": 2.93, "Ni–Ge": 3.4, "Mg–Ge": 3.4, "Ge–Ge": 3.56}, "lowest_mixture_of_other_formulas": [{"formula": "Mg2GeO4", "space_group": "Fd-3m", "share_of_atoms": 0.5, "formation_energy_eV_per_atom": -2.652, "structure_is_from": "the Materials Project"}, {"formula": "Ni2GeO4", "space_group": "Fd-3m", "share_of_atoms": 0.5, "formation_energy_eV_per_atom": -1.587, "structure_is_from": "the Materials Project"}], "energy_above_that_mixture_meV_per_atom": -9}, "structure": {"cell": {"a": 5.808, "b": 5.851, "c": 8.236}, "sites": [["Mg", "4a", 0, 0, 0], ["Ni", "4c", 0.25, 0.25, 0.25], ["Ge", "4e", 0, 0.25, 0.6227], ["O", "8h", 0, 0.0024, 0.749], ["O", "8i", 0.2488, 0.25, 0]], "relaxed_in": "r²SCAN+U (U = 2.4 eV on Ni)", "before_relaxation": {"source": "a calculated one from the Alexandria database", "space_group": "Imma", "cell": {"a": 5.869, "b": 5.909, "c": 8.324}, "sites": [["Mg", "4a", 0, 0, 0], ["Ni", "4c", 0.25, 0.25, 0.25], ["Ge", "4e", 0, 0.25, 0.6225], ["O", "8h", 0, 0.0017, 0.7491], ["O", "8i", 0.2485, 0.25, 0.0003]]}}, "notes_on_the_results": {"notes": ["Through its 6 O, Mg shares edges with 2 Mg and 4 Ni, and corners with 6 Ge. Through its 6 O, Ni shares edges with 4 Mg and 2 Ni, and corners with 6 Ge. Through its 4 O, Ge shares corners with 6 Mg and 6 Ni.", "The relaxed crystal is itself among the listed phases, one from Alexandria.", "Occupations of the d shells' natural orbitals, out of 1 for each spin, with U = 2.4 eV on Ni: Ni, majority 1.00 × 3, 0.99 × 2 and minority 1.00 × 2, 0.99, 0.15 × 2."]}, "run_times": {"relaxation_and_ground_state": ["The learned potential PET-OMat, first guess at the structure, which DFT may not use (14 atoms): 7 s on 4 vCPUs (AMD EPYC).", "r²SCAN+U single point, 12 runs: from 7 s (14 atoms, 48 k-points, light settings) to 27 s (28 atoms, 24 k-points, spin-polarised, light settings) on 4 vCPUs (AMD EPYC), summing to 3.5 min.", "r²SCAN+U single point, 3 runs (spin-polarised): from 13 s (14 atoms, 300 k-points) to 20 s (28 atoms, 150 k-points) on 16 vCPUs (AMD EPYC), summing to 47 s.", "r²SCAN+U relaxation (14 atoms, 4×4×4 k-mesh, spin-polarised, 5 steps): 9 s on 16 vCPUs (AMD EPYC).", "r²SCAN+U single point with band energies, 2 runs (28 atoms, 150 k-points, spin-polarised): 19 s (bands at 4 k-points) and 33 s (bands at 72 k-points) on 16 vCPUs (AMD EPYC).", "Together these used 43 vCPU-minutes."]}}